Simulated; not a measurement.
{"formula": "Fr2PdPo2", "space_group": "Immm", "property": "effective masses", "method": {"name": "r²SCAN+rVV10 without spin–orbit coupling or phonons, as the bare bands' conductivity masses, averaged over each edge's carriers at 300 K", "program": "The DFT code and BoltzTraP2 26.3.1", "known_error": "In our tests on two lead chalcogenides, of whose gaps spin–orbit coupling takes much, masses without it were about four times the measured ones or more."}, "notes": ["A carrier's mass is the harmonic mean over directions.", "The distance to the next band is the least at one k-point, among the states within 0.1 eV of the edge.", "Coordinates of k are in the reciprocal axes of the conventional cell.", "The remaining notes are on the crystal's structure and ground state.", "Nearly all the compounds of Fr and Po from which the hull is built are copies of like elements' compounds, so a missing competing phase is likelier than usual.", "The ground state's two gaps alone don't show whether spin–orbit coupling has inverted the bands.", "Without spin–orbit coupling, the gap in r²SCAN+rVV10 of a compound of Pb, Bi or Po can be far wider than the real one, as it is in PbTe and Bi₂Te₃.", "With spin–orbit coupling a gap in r²SCAN+rVV10 is usually too narrow, unless the bands are inverted, so it needn't be nearer the real one than the gap without."], "caution": "Some of these results are doubtful; see the notes after them.", "values": {"electron_mass_mₑ": 0.52, "electron_masses_by_direction_mₑ": {"along a": 0.37, "along b": 0.42, "along c": 1.6}, "electron_density_of_states_mass_mₑ": 1.5, "effective_density_of_conduction_states_at_300_K_per_cm3": 4.4e+19, "conduction_bottom_at": "near k = (0.26, 0.5, 0)", "distance_to_the_next_conduction_band_eV": 2.21, "hole_mass_mₑ": 0.59, "hole_masses_by_direction_mₑ": {"along b": 0.25, "along a": 1.5, "along c": 2.0}, "hole_density_of_states_mass_mₑ": 1.4, "effective_density_of_valence_states_at_300_K_per_cm3": 4.1e+19, "valence_top_at": "near k = (0, 0, 0.17)", "distance_to_the_next_valence_band_eV": 0.01}, "structure": {"cell": {"a": 4.183, "b": 8.573, "c": 11.635}, "sites": [["Fr", "4i", 0, 0, 0.3001], ["Pd", "2b", 0, 0.5, 0.5], ["Po", "4g", 0, 0.2093, 0]], "relaxed_in": "r²SCAN+rVV10", "starting_structure": "a guess, made by putting other elements into another crystal's structure, with its cell estimated from like compounds, by learned potentials and a fit to DFT's volumes"}, "ground_state": {"method": "r²SCAN+rVV10", "program": "dft", "energy_above_hull_meV_per_atom": 0, "magnetic_order": "none"}, "notes_on_the_results": {"notes": ["Spin–orbit coupling, which is left out, takes much of HSE06's least direct gap, so the real masses may be far from these, and even several times lighter.", "With spin–orbit coupling the valence top is at Γ, so the holes' masses may differ from these."]}, "run_times": {"this_property": ["r²SCAN+rVV10 single point with band energies, 2 runs (5 atoms, 135 k-points): 58 s (bands at 2 k-points) and 64 s (bands at 54 k-points) on 4 vCPUs (Intel Xeon).", "r²SCAN+rVV10 single point with band energies, 5 runs (5 atoms, 135 k-points): from 10 s (bands at 320 k-points) to 41 s (bands at 283 k-points) on 16 vCPUs, summing to 2.0 min.", "BoltzTraP2, band interpolation and Boltzmann transport (5 atoms, 4 bands, 820 irreducible k-points): 39 s on 4 vCPUs (AMD EPYC).", "Together these used 42 vCPU-minutes."]}}